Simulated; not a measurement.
{"formula": "AgVO3·H2O", "space_group": "Pnma", "property": "point defect", "of": {"defect": "interstitial O"}, "method": {"name": "r²SCAN+rVV10 supercell at one k-point, searched from several starting structures in PBEsol, corrected for its size, and set against HSE06's band edges", "program": "VASP 6.6.1, with our DFT code for the band edges and the permittivity, and pydefect 0.10.1 for the correction"}, "notes": ["Charges from +2 to −2 were calculated, in a supercell of 128 atoms whose images lie 9.9 Å apart. There, at one mean-value k-point, away from Γ, VASP relaxed 16 defect structures with PBEsol, and then, with r²SCAN+rVV10, the best at each charge that the defect held. A relaxation stops, often at its first step in the second functional, once it is predicted to gain under 4 meV more in the first or 8 meV in the second, and that gain is counted. One that runs out of steps may have up to 50 meV left. The size correction (after Kumagai and Oba) uses a static permittivity taken as 6.3 to 14.6 by axis. In our DFT code's perturbation theory with r²SCAN a polar vibration is too near zero in frequency to fix the permittivity, and that vibration is taken as real and very soft.", "Each charge's spin was chosen at a k-point that splits degenerate levels, and in PBEsol unless another came close there, so a higher one may be the true one. Only its likeliest places were calculated, so a lower one may have been missed. Only the nearest neighbours are listed, so longer bonds may be left out.", "The remaining notes are on the crystal's structure and ground state.", "r²SCAN+rVV10 puts Cu's and Ag's filled d levels too high, so such a compound's gap is typically 0.8 to 1.5 eV too narrow, and can close."], "caution": "Some of these results are doubtful; see the notes after them.", "structure": {"cell": {"a": 6.565, "b": 3.69, "c": 15.382}, "sites": [["Ag", "4c", 0.0861, 0.25, 0.0941], ["V", "4c", 0.3804, 0.25, 0.9387], ["O", "4c", 0.0842, 0.25, 0.4685], ["O", "4c", 0.1243, 0.25, 0.9453], ["O", "4c", 0.1995, 0.25, 0.2282], ["O", "4c", 0.4513, 0.25, 0.8372], ["H", "8d", 0.1427, 0.0449, 0.2608]], "relaxed_in": "r²SCAN+rVV10", "starting_structure": "a measured one from the Crystallography Open Database"}, "values": {"stable_charges": null, "transition_levels": null, "formation_energy_with_fermi_level_at_valence_band_top_eV": null, "formation_energy_with_fermi_level_in_mid_gap_eV": null}, "ground_state": {"method": "r²SCAN+rVV10", "program": "our DFT code", "energy_above_hull_meV_per_atom": 57, "magnetic_order": "none"}, "notes_on_the_results": {"notes": ["The band edges are HSE06's, by our DFT code, 3.3 eV apart. Aligned by the mean electrostatic potential, HSE06's valence-band top lies 0.73 eV below r²SCAN+rVV10's, and its conduction-band bottom 0.57 eV above r²SCAN+rVV10's, whose gap is 2.04 eV with the supercell's settings. Unless it is said below, a deep level stays put while those edges move, so its depth changes by that edge's shift.", "The defect's levels aren't settled, since at a charge of −2 a run didn't finish or didn't settle.", "The study goes on without counting those runs of the defect, so none of the numbers below is settled. As the Fermi level rises through the gap, the defect's charge goes from +2 to +1, then 0, then −1, then −2. (+2/+1) lies 0.29 eV above the valence-band top and 3.04 eV below the conduction-band bottom. (+1/0) lies 1.11 eV above the valence-band top and 2.23 eV below the conduction-band bottom. (0/−1) lies 1.23 eV above the valence-band top and 2.10 eV below the conduction-band bottom. (−1/−2) lies 1.95 eV above the valence-band top and 1.39 eV below the conduction-band bottom.", "At a charge of −2, it has 1 V at 1.71 Å. At a charge of −1, with one unpaired electron and 61% of the atoms' spin on one Ag and one O, it has 1 V at 1.68 Å. At a charge of 0, it has 1 O at 1.42 Å, and 2 H atoms have moved 1.6 Å away from it. At a charge of +1, with one unpaired electron and 62% of the atoms' spin on one O and two Ag, it has 1 O at 1.39 Å, and 2 H atoms have moved 1.6 Å away from it. At a charge of +2, it has 2 Ag at 2.01 Å.", "Formation energy, not settled: 1.74 eV with the Fermi level in mid-gap (0.78 eV at the valence-band top and −1.32 eV at the conduction-band bottom), under the conditions of growth that favour the defect most, with a chemical potential, counted from the element at 0 K, of −1.10 eV for O, in equilibrium with O₂ gas at 1000 K and 1 bar. Under the conditions that favour it least, it costs 0.03 eV more. Where the energy is below zero, the defect would form until it had moved the Fermi level. These energies put the crystal 57 meV per atom above its competing phases of other formulas, so it is taken as level with them, which narrows the chemical potentials' range or fixes them.", "At a charge of −2 the defect can capture a hole from the valence-band top, which frees 1.95 eV. Its luminescence isn't settled, since its levels aren't, so these numbers are only for information. The atoms then move, by 3.4 amu^½ Å in mass-weighted distance, and give 0.57 eV to phonons, so the emission peaks at 1.38 eV. Of that relaxation, 0.22 eV is the correction for the cell's size, mostly for the ions' polarisation beyond it. The motion and its forces are only those within the cell. By the forces that set off that motion, the phonons' mean energy is 83 meV, and so the Huang–Rhys factor is 6.8. That makes the band 0.51 eV wide at half its height in the cold, and 0.53 eV at 300 K. The two states' parabolas cross 0.83 eV up, which is the classical barrier to capture without light. Any error in HSE06's gap passes into these energies.", "At a charge of −2 at least one starting structure didn't settle, or rearranged the whole cell, and is left out. That near the valence-band top, and at so high a charge, (+2/+1) may not lie in the gap at all, given the error of the correction for the cell's size. Not every starting structure settled in the search for a distortion that traps a hole at a charge of −2, so a lower state at a charge of −1 may have been missed.", "These further numbers aren't settled. At a charge of −1 the search for a trapped hole found one that is bound by 1.87 eV, but its level reached the gap's other edge, where this method can't follow it. The distortion that traps the hole costs 0.32 eV, so that its light would peak at 1.15 eV.", "The remaining notes are on the crystal's structure and ground state.", "The crystal's relaxation moved far from the starting structure.", "Its volume ends 9% smaller and its cell's a ends 8% shorter than in the measured structure from which it began. The calculation leaves out thermal and zero-point expansion."], "on_the_method": {"known_error": "This sort of defect wasn't checked systematically, but donors' levels deeper than 0.1 eV were 0.4 eV from measured ones on average, and anion vacancies' 0.6 eV; formation energies were 0.5 eV off for Schottky and Frenkel pairs, nearly all in halides, and a like calculation of neutral oxygen vacancies was 0.8 eV off."}}, "run_times": {"this_property": ["Our DFT code, r²SCAN single point (32 atoms, 24 k-points): 12 s on 4 vCPUs (AMD EPYC).", "Our DFT code, r²SCAN single point (32 atoms, 108 k-points): 17 s on 16 vCPUs (AMD EPYC).", "Our DFT code, r²SCAN single point with band energies, 3 runs (32 atoms, 24 k-points): from 10 s (bands at 25 k-points) to 14 s (bands at 36 k-points) on 16 vCPUs (AMD EPYC), summing to 38 s.", "Our DFT code, HSE06 single point with band energies (32 atoms, 24 k-points, bands at 3 k-points): 2.7 min on 16 vCPUs (AMD EPYC).", "Our DFT code, r²SCAN single point with band energies (32 atoms, 64 k-points, bands at 4 k-points): 9 s on 16 vCPUs (AMD EPYC).", "Our DFT code, r²SCAN DFPT Γ-point phonons, permittivity and Born charges with their ground state (32 atoms, 40 k-points, further k-points of its own for the field's response): 76 s on 16 vCPUs (AMD EPYC).", "pydefect, finite-size charge corrections, 25 runs: 2 to 5 s each on 4 vCPUs (AMD EPYC), summing to 82 s.", "Its runs, timed or not, include those on the perfect crystal, and any on an element, but not those behind its hull of competing phases."]}}